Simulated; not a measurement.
{"formula": "NiSO4", "space_group": "Cmcm", "property": "Raman spectrum", "method": {"name": "harmonic modes at Γ, from force constants by displacements in r²SCAN+U, and Raman tensors by perturbation theory in PBEsol, with Placzek's formula for a powder's areas at 532 nm and 300 K, off resonance", "program": "The DFT code, with our own scripts for the modes, their symmetries and their areas", "known_error": "In our tests on 11 magnets with a gap, ten of them with a U, half of 62 measured Raman lines were met within 1.2%, and nine in ten within 3.8%."}, "notes": ["Strongest means of largest area. Widths aren't calculated, and a narrow line may stand taller.", "At third order the DFT code takes a magnet only in a GGA without a U, whose gap is usually far too narrow, and the response may then be several times too large. So the lines' areas, the permittivity and any longitudinal frequency are unsettled, and nothing that rests on them counts as a value.", "Only a few kinds of bond are examined in naming a mode's motion, so it may also stretch others.", "Scattering by magnons is left out.", "The remaining notes are on the crystal's structure and ground state.", "In our tests on oxides of divalent Mn or Ni, the gap in r²SCAN with a U was mostly too narrow, by up to 1.8 eV.", "r²SCAN+U can choose the wrong magnetic order, or give one to a crystal that really has none."], "caution": "Some of these results are doubtful; see the notes after them.", "structure": {"cell": {"a": 5.17, "b": 7.864, "c": 6.323}, "sites": [["Ni", "4a", 0, 0, 0], ["S", "4c", 0, 0.3516, 0.25], ["O", "8f", 0, 0.2516, 0.0564], ["O", "8g", 0.2352, 0.4649, 0.25]], "relaxed_in": "r²SCAN+U (U = 2.4 eV on Ni)", "starting_structure": "a measured one from the Crystallography Open Database"}, "values": {"lines_allowed_by_symmetry": 15, "strongest_line_cm-1": null, "strongest_line_percent_of_area": null, "strongest_line_efficiency_1e-9_per_cm_per_sr": null, "total_efficiency_1e-9_per_cm_per_sr": null, "lines": [{"frequency_cm-1": 167, "symmetry": "B3g", "area_percent_of_strongest": null, "kinetic_energy_and_motion": "O 71%, S 29%; shifts SO₄ groups"}, {"frequency_cm-1": 184, "symmetry": "B1g", "area_percent_of_strongest": null, "kinetic_energy_and_motion": "O 95%; turns SO₄ groups"}, {"frequency_cm-1": 216, "symmetry": "Ag", "area_percent_of_strongest": null, "kinetic_energy_and_motion": "O 69%, S 31%; shifts SO₄ groups"}, {"frequency_cm-1": 248, "symmetry": "B1g", "area_percent_of_strongest": null, "kinetic_energy_and_motion": "O 73%, S 27%; shifts SO₄ groups"}, {"frequency_cm-1": 302, "symmetry": "B2g", "area_percent_of_strongest": null, "kinetic_energy_and_motion": "O 100%; turns SO₄ groups"}, {"frequency_cm-1": 350, "symmetry": "B3g", "area_percent_of_strongest": null, "kinetic_energy_and_motion": "O 89%; turns SO₄ groups"}, {"frequency_cm-1": 451, "symmetry": "Ag", "area_percent_of_strongest": null, "kinetic_energy_and_motion": "O 99%; bends SO₄ groups"}, {"frequency_cm-1": 494, "symmetry": "B2g", "area_percent_of_strongest": null, "kinetic_energy_and_motion": "O 100%; bends SO₄ groups"}, {"frequency_cm-1": 590, "symmetry": "B1g", "area_percent_of_strongest": null, "kinetic_energy_and_motion": "O 75%, S 25%; bends SO₄ groups"}, {"frequency_cm-1": 603, "symmetry": "Ag", "area_percent_of_strongest": null, "kinetic_energy_and_motion": "O 76%, S 24%; bends SO₄ groups"}, {"frequency_cm-1": 686, "symmetry": "B3g", "area_percent_of_strongest": null, "kinetic_energy_and_motion": "O 84%, S 16%; bends SO₄ groups"}, {"frequency_cm-1": 963, "symmetry": "B1g", "area_percent_of_strongest": null, "kinetic_energy_and_motion": "O 57%, S 43%; stretches S–O antisymmetrically"}, {"frequency_cm-1": 975, "symmetry": "Ag", "area_percent_of_strongest": null, "kinetic_energy_and_motion": "O 89%; stretches S–O"}, {"frequency_cm-1": 1127, "symmetry": "Ag", "area_percent_of_strongest": null, "kinetic_energy_and_motion": "O 67%, S 33%; stretches S–O antisymmetrically"}, {"frequency_cm-1": 1264, "symmetry": "B3g", "area_percent_of_strongest": null, "kinetic_energy_and_motion": "O 56%, S 44%; stretches S–O antisymmetrically"}], "optical_modes_by_where_symmetry_allows_them": {"Raman": "5Ag + 4B1g + 2B2g + 4B3g", "infrared": "5B1u + 6B2u + 4B3u", "neither Raman nor infrared": "3Au"}, "mean_electronic_permittivity_in_PBEsol": null}, "ground_state": {"method": "r²SCAN+U", "program": "dft", "energy_above_hull_meV_per_atom": 0, "magnetic_order": "antiferromagnetic"}, "notes_on_the_results": {"notes": ["By the unsettled areas, the line of largest area, at 1264 cm⁻¹ and of symmetry B3g, has an efficiency of 1100 × 10⁻⁹ per cm and steradian, and 35% of the area of all the lines. Together, they have 3171 × 10⁻⁹ per cm and steradian.", "The line at 1127 cm⁻¹ is 90% as strong as the strongest, so a small error could make them change places.", "In the vibration at 1264 cm⁻¹, with the largest move of an atom taken as 0.1 Å, the first-order changes of length include −0.17 to +0.17 Å for S–O (1.46 to 1.51 Å long, and changing most at 1.46) and −0.07 to +0.07 Å for Ni–O (2.01 to 2.11 Å long, and changing most at 2.01).", "For the three strongest lines by the unsettled areas, the sites with at least 15% of the kinetic energy are: O1 (55%) and S (44%) in the B3g line at 1264 cm⁻¹; O1 (66%) and S (33%) in the Ag line at 1127 cm⁻¹; O2 (48%) and O1 (42%) in the B3g line at 350 cm⁻¹. An element's sites are numbered in the structure's order.", "With a least direct gap of only 1.04 eV in PBEsol, the Raman strengths are rough, and in our test a gap of 1.2 eV gave ZnO the wrong strongest line. They grow fast as a gap narrows, so any error in the gap shows in them, and a laser of 2.33 eV that is near the real gap, or above it, gives other strengths, by resonance.", "A separate calculation of its harmonic spectrum, by frozen waves, found no imaginary mode at its own wavevectors."]}, "run_times": {"this_property": ["r²SCAN+U finite-difference Γ-point phonons with their ground state (24 atoms, 36 k-points, spin-polarised): 9.9 min on 16 vCPUs (AMD EPYC).", "PBEsol single point (24 atoms, 36 k-points, spin-polarised): 10 s on 4 vCPUs (AMD EPYC).", "PBEsol single point (24 atoms, 144 k-points, spin-polarised): 11 s on 16 vCPUs (AMD EPYC).", "PBEsol DFPT Raman tensors and χ⁽²⁾ with their ground state (24 atoms, 60 k-points, 288-point k-mesh for the field's response in a reduced basis, spin-polarised): 32 min on 16 vCPUs (AMD EPYC).", "PBEsol single point with band energies, 2 runs (24 atoms, 144 k-points, spin-polarised): 14 s (bands at 39 k-points) and 25 s (bands at 114 k-points) on 16 vCPUs (AMD EPYC).", "Together these used 11 vCPU-hours."]}}